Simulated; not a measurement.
{"formula": "Cs3NaZn2H8", "space_group": "P-3m1", "property": "refractive index and optical absorption", "method": {"name": "r²SCAN by independent particles, moved to HSE06's gap, without excitons, local fields, phonons or spin–orbit coupling", "program": "dft", "known_error": "In our tests on 54 crystals with direct gaps over 1.2 eV, it missed the refractive index measured below the gap by 3% on average, while Abbe numbers were about a quarter too high, and absorption near the edge was often only half the measured."}, "notes": ["The remaining notes are on the crystal's structure and ground state.", "The gap in r²SCAN is typically 20 to 30% too narrow, by our tests."], "values": {"refractive_index_at_long_wavelengths": 1.75, "electronic_permittivity": 3.08, "refractive_index_at_589_nm": 1.8, "refractive_index_at_589_nm_by_polarisation": {"across c": 1.8, "along c": 1.79}, "birefringence_at_long_wavelengths": 0.015, "birefringence_at_589_nm": 0.018, "abbe_number": 24, "onset_of_direct_absorption_at_1_per_μm_eV": 5.04, "onset_above_band_gap_eV": 0.24, "onset_of_direct_absorption_at_10_per_μm_eV": 5.41, "direct_absorption_at_589_nm_per_μm": 0, "efficiency_of_an_ideal_solar_cell_0.5_μm_thick_by_direct_absorption_percent": 0.0}, "structure": {"cell": {"a": 6.13, "c": 8.225}, "sites": [["Cs", "1a", 0, 0, 0], ["Cs", "2d", "1/3", "2/3", 0.3025], ["Na", "1b", 0, 0, 0.5], ["Zn", "2d", "1/3", "2/3", 0.7376], ["H", "2d", "1/3", "2/3", 0.9347], ["H", "6i", 0.1867, 0.8133, 0.6645]], "relaxed_in": "r²SCAN", "starting_structure": "a calculated one from the Alexandria database"}, "ground_state": {"method": "r²SCAN", "program": "dft", "energy_above_hull_meV_per_atom": 6, "magnetic_order": "none"}, "notes_on_the_results": {"notes": ["Every transition is moved up by 0.62 eV, which makes the least direct gap 4.80 eV, as in HSE06. That is also its band gap.", "The transition across r²SCAN's least direct gap, at Γ, is weak: its Kane energy 2|p|²/m is 0.40 eV, as a mean over polarisations (0.00 across c and 1.2 along c). The first transition at that point whose mean Kane energy is 1 eV or more lies 0.68 eV higher.", "The polarisations' onsets lie close together: their spread, from where one reaches 1 per μm to where all do, is 0.02 eV.", "Up to 12 eV, the mean ε₂, smoothed by 0.1 eV, has a peak of 6.5 at 6.3 eV.", "The onsets share the error of HSE06's gap. In our tests on crystals other than halides to which it gave 4 to 6 eV, HSE06 missed 14 measured band gaps by 0.4 eV on average, nearly always too narrow, and 28 edges of absorption by as much, either way."]}, "run_times": {"this_property": ["HSE06 single point with band energies (14 atoms, 18 k-points, bands at 3 k-points): 13 s on 16 vCPUs (Intel Xeon).", "r²SCAN single point with independent-particle optics (14 atoms, 100 k-points, 87 bands, k·p interpolation between the k-points): 55 s on 4 vCPUs (Intel Xeon).", "r²SCAN single point with independent-particle optics (14 atoms, 100 k-points, 1 k-point for the optics, 29 empty bands): 17 s on 4 vCPUs (Intel Xeon).", "Together these used 8.3 vCPU-minutes."]}}